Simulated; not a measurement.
{"title": "HCl breaking the last Si–Si back bond of (*Si)SiHCl₂, on Si(111), with one H on each top Si atom", "sort": "cleavage of the last back bond", "process": "chemical etching, by neutral molecules or atoms in a vacuum, with no ions, light or solvent", "equation": "(*Si)SiHCl₂ + HCl(g) → *SiH + SiHCl₃(g)", "notation": "A star marks an atom that is bound to the rest of the solid, a dot a dangling bond, and (g) one molecule or atom in the gas.", "surface": "Si(111), with one H on each top Si atom. In place of one H, a further Si atom with H, Cl and Cl was bound to the surface.", "molecules": ["HCl, hydrogen chloride"], "series": [{"series": "A molecule breaks one of a surface atom's bonds (the proton's relay: none; the surface: Si(111), with one H on each top Si atom; the site: 1; the bond: to *Si (a back bond); the atom's end groups: HCl₂; the atom's bonds to the solid: 1; the added atom: Si)", "what_changes": "the etchant", "here": "HCl"}, {"series": "A molecule breaks one of a surface atom's bonds (the etchant: HCl; the proton's relay: none; the surface: Si(111), with one H on each top Si atom; the site: 1; the bond: to *Si (a back bond); the atom's bonds to the solid: 1; the added atom: Si)", "what_changes": "the atom's end groups", "here": "HCl₂"}, {"series": "A molecule breaks one of a surface atom's bonds (the etchant: HX; the proton's relay: none; the surface: Si(111), with one H on each top Si atom; the site: 1; the bond: to *Si (a back bond); the atom's end groups: HX₂; the atom's bonds to the solid: 1; the added atom: Si)", "what_changes": "the halogen X", "here": "Cl"}], "method": {"slab": "The slab was cut from the bulk crystal, with 3 bilayers and an H-capped back. The lowest bilayer and its H are held. For this record DFT relaxed all but the 27 held atoms of the slab's 75 (Si₅₅H₁₈Cl₂), in a periodic cell of 11.53 by 11.53 Å at 120° (1.15 nm²) that is 25 Å high. The cell's sides and the held atoms' places were set beforehand, with our DFT code, another plane-wave PAW code.", "dft": "Plane-wave PAW DFT in VASP 6.6.1, with a cutoff of 500 eV, a 2×2 mesh of k-points shifted from Γ by 0.5 and 0.5 of a step, Gaussian smearing of 0.01 eV and a dipole correction. Each gas is one molecule in a box, at the same cutoff. The PAW datasets are VASP's Cl_h, H_GW and Si, whose projectors are applied in real space on slabs. Structures were converged on r²SCAN+rVV10's own forces, to 0.03 eV/Å unless a doubt says otherwise, by our optimiser, in which a learned potential only chooses the next point. Each energy is then a single point from a fresh start, with its total moment held at a whole number. Where a closed shell on a slab had orbitals that polarise easily, or a narrow gap, a start with opposed moments was tried too, and a triplet if that won, if the gap was narrow or, in r²SCAN+rVV10, if one atom had filled and empty levels close together. A molecule with a small gap was tried at other total moments. Other methods began from r²SCAN+rVV10's moments, and on a slab kept an open shell's total. The lowest state is given, and that search can miss a lower one. The values in HSE06-D3(BJ), rev-vdW-DF2 and RPBE are such single points on r²SCAN+rVV10's structures, and not those methods' own minima or saddles. RPBE has no dispersion term, so can put a state that dispersion binds, as it does a large adsorbed molecule, far too high. Short launches in RPBE start each run, seed its spins, and print the charges of r²SCAN+rVV10's orbitals, which they then hold still. Their energies and forces, of which VASP can warn, aren't used. HSE06's exact exchange is on VASP's coarser grid (PRECFOCK = Fast), which by an estimate puts about 1% of such cases off by 0.02 to 0.05 eV, or over 10% of a small value.", "search": "Paths were searched with the potential PET-MAD (PET-MAD-S 1.6, learned from r²SCAN without spin), with D3(BJ) added. From 1 choice of reacting atoms it relaxed 112 poses with the bonds half made, tried to climb from 16 of them to saddles, and drove the bonds from 10 other starts, and found 19 paths, repeats included. One of the lowest paths was then tried in DFT. Each saddle has a negative curvature in DFT, and was followed down on both sides. A lower path, or another reaction altogether, may exist. Any barrier between the gas and the path's start wasn't searched for in DFT. Beside those counts, a second search from 40 new starts, with another learned potential, offered DFT no further path. The lowest product was also sought by a second search, from new starts.", "clusters": "A value “on a cluster” is the slab's in HSE06-D3(BJ), plus the named method's less HSE06-D3(BJ)'s on H11Cl3Si5, which is cut from each structure around the reacting atoms, with H on its 9 cut bonds. A gas is its own cluster. Those runs are PySCF's, all-electron and scalar-relativistic (X2C), with density fitting and no counterpoise correction. The functionals are in x2c-TZVPPall with added diffuse functions, and the VV10 and rVV10 terms are evaluated on densities that were converged without them. CCSD(T) is on restricted Hartree–Fock orbitals in x2c-TZVPPall, with a frozen core, and without the empty natural orbitals that MP2 and HSE06 hardly fill. MP2 adds those orbitals and the step to x2c-QZVPPall with diffuse functions, without extrapolating. Whatever the cluster leaves out, such as most of a molecule's binding by dispersion, stays the hybrid's. As a test of the cut, the change from r²SCAN+rVV10 to HSE06-D3(BJ) in the barrier differs by 0.02 eV between cluster and slab, or 1% of that value. In six steps of deposition, ωB97M-V's values on a cluster lay a mean 0.07 eV (6%) from its values on the whole slab in our DFT code, mostly binding more, and 0.19 eV (25%) for one adsorption.", "zero_point_terms": "They are harmonic, from the vibrations of 10 atoms at and around the reacting bonds, with all the others held. DFT's are from central differences of 0.03 Å, which soften the turning of an X–H, so that a free H₂'s or HF's reads up to about 200i cm⁻¹. "}, "known_errors": ["Where 17 saddles from the same search were set against experiments, mostly for small molecules on silicon and metals, r²SCAN+rVV10's energy from the gas was off by 0.38 eV on average (70% of their mean size), and too low in 16. Against seven measured activation energies of eliminations from silanes, halodisilanes and germanes in the gas, r²SCAN+rVV10 with zero-point terms was off by 0.18 eV on average (8%), and missed our mark on the changes between like reactions (0.28 eV off, or about 100% of their mean size). On those molecules ωB97M-V (7%) and CCSD(T) (5%) met our marks. The highest step of one atom's removal didn't predict the measured activation energies of eight whole etches of Si and SiO₂, and missed our mark. Three of those, all by halogens or their atoms, had a stage for which no path to a stable product was found, and the other five were off by 0.8 eV on average (about 80%). These checks, and any counts of repeated searches, are from calculations in our DFT code, another code. The quickest 26 of 28 steps that were searched afresh in both codes had the same sort of outcome, though in one a search found only a part of the path. Their r²SCAN+rVV10 barriers and other energies differed by a mean 0.018 eV (under 2%), and by at most 0.05 eV but for two reaction energies (0.13 and 0.28 eV), whose searches probably found different products. The other 2 weren't compared.", "In a random 44 steps with a whole barrier, a harder search from another seed moved that by a mean 0.04 eV (3%), and lowered no highest saddle by over 0.05 eV, but in two it found only a barrier 0.3 or 0.5 eV (5 or 48%) higher. Of eight with a partial or stray path, it lowered one by 1.05 eV (75% of those barriers' mean). Of 11 with no barrier, it gave a saddle in one. ", "Energies are electronic ones, extrapolated to no smearing, with no zero-point, thermal or entropy terms and no spin–orbit coupling. They hold for this slab and coverage, and the slab's size wasn't varied for this case."], "reacting_bonds": {"mechanism_searched": "The reacting Si atom gains Cl, and the Si atom from which it parts gains H.", "site_and_mechanism": "directly", "bonds_to_form": ["Si72–Cl76", "Si46–H77"], "bonds_to_break": ["Cl76–H77", "Si72–Si46"]}, "outcome": "One saddle was found on the path.", "values": [{"quantity": "barrier", "definition": "The energy of the saddle less that of the path's start.", "eV": {"r²SCAN+rVV10": 1.54, "CCSD(T) on a cluster": 1.87, "HSE06-D3(BJ)": 1.66, "rev-vdW-DF2": 1.49, "RPBE": 1.74, "ωB97M-V on a cluster": 1.8}, "agreement": "The slab's 3 methods with dispersion span 0.17 eV, or 11% of r²SCAN+rVV10's value.", "zero_point_term_to_add_eV": {"r²SCAN+rVV10": -0.05}}, {"quantity": "saddle's energy from the gas", "definition": "The energy of the saddle less that of the reactants apart. It's negative where the saddle lies below the gas's level.", "eV": {"r²SCAN+rVV10": 1.33, "CCSD(T) on a cluster": 1.67, "HSE06-D3(BJ)": 1.42, "rev-vdW-DF2": 1.27, "RPBE": 1.78, "ωB97M-V on a cluster": 1.59}, "agreement": "The slab's 3 methods with dispersion agree on the sign, and span 0.15 eV, or 11% of r²SCAN+rVV10's value. RPBE, without dispersion, has the same sign as r²SCAN+rVV10.", "zero_point_term_to_add_eV": {"r²SCAN+rVV10": -0.02}}, {"quantity": "reverse barrier", "definition": "The energy of the saddle less that of the path's end.", "eV": {"r²SCAN+rVV10": 2.19, "CCSD(T) on a cluster": 2.49, "HSE06-D3(BJ)": 2.14, "rev-vdW-DF2": 2.03, "RPBE": 2.56, "ωB97M-V on a cluster": 2.46}, "agreement": "The slab's 3 methods with dispersion span 0.16 eV, or 7% of r²SCAN+rVV10's value.", "zero_point_term_to_add_eV": {"r²SCAN+rVV10": -0.08}}, {"quantity": "largest rise", "definition": "Each method's own largest rise from one state to a later one, between the reactants and the products, among the states that it calculated. In r²SCAN+rVV10 it's from the path's start to the saddle.", "eV": {"r²SCAN+rVV10": 1.54, "CCSD(T) on a cluster": 1.87, "HSE06-D3(BJ)": 1.66, "rev-vdW-DF2": 1.49, "RPBE": 1.78, "ωB97M-V on a cluster": 1.8}, "agreement": "The slab's 3 methods with dispersion span 0.17 eV, or 11% of r²SCAN+rVV10's value.", "zero_point_term_to_add_eV": {"r²SCAN+rVV10": -0.05}}, {"quantity": "adsorption energy", "definition": "The energy of the path's start less that of the reactants apart. It's negative where the gas binds, before it reacts. Only places near the reacting sites were searched.", "eV": {"r²SCAN+rVV10": -0.21, "CCSD(T) on a cluster": -0.2, "HSE06-D3(BJ)": -0.24, "rev-vdW-DF2": -0.21, "RPBE": 0.05, "ωB97M-V on a cluster": -0.21}, "agreement": "The slab's 3 methods with dispersion agree on the sign, and span 0.03 eV, or 14% of r²SCAN+rVV10's value. RPBE, without dispersion, has the opposite sign to r²SCAN+rVV10.", "zero_point_term_to_add_eV": {"r²SCAN+rVV10": 0.03}}, {"quantity": "reaction energy", "definition": "The energy of the products apart less that of the reactants apart. It's negative where the step releases energy. The surface after was relaxed from this path's end, and may not be in its lowest form.", "eV": {"r²SCAN+rVV10": -0.62, "CCSD(T) on a cluster": -0.49, "HSE06-D3(BJ)": -0.34, "rev-vdW-DF2": -0.49, "RPBE": -0.96, "ωB97M-V on a cluster": -0.53}, "agreement": "The slab's 3 methods with dispersion agree on the sign, and span 0.28 eV, or 45% of r²SCAN+rVV10's value. RPBE, without dispersion, has the same sign as r²SCAN+rVV10.", "zero_point_term_to_add_eV": {"r²SCAN+rVV10": 0.05}}, {"quantity": "reaction energy before anything leaves", "definition": "The energy of the path's end less that of the reactants apart.", "eV": {"r²SCAN+rVV10": -0.86, "CCSD(T) on a cluster": -0.82, "HSE06-D3(BJ)": -0.72, "rev-vdW-DF2": -0.75, "RPBE": -0.77, "ωB97M-V on a cluster": -0.87}, "agreement": "The slab's 3 methods with dispersion agree on the sign, and span 0.14 eV, or 16% of r²SCAN+rVV10's value. RPBE, without dispersion, has the same sign as r²SCAN+rVV10.", "zero_point_term_to_add_eV": {"r²SCAN+rVV10": 0.06}}, {"quantity": "desorption energy of what leaves", "definition": "The energy of the products apart less that of the path's end. It includes the surface's relaxation afterwards, and no barrier to it was searched for.", "eV": {"r²SCAN+rVV10": 0.24, "CCSD(T) on a cluster": 0.33, "HSE06-D3(BJ)": 0.38, "rev-vdW-DF2": 0.27, "RPBE": -0.19, "ωB97M-V on a cluster": 0.34}, "agreement": "The slab's 3 methods with dispersion agree on the sign, and span 0.14 eV, or 58% of r²SCAN+rVV10's value. RPBE, without dispersion, has the opposite sign to r²SCAN+rVV10.", "zero_point_term_to_add_eV": {"r²SCAN+rVV10": -0.01}}], "rate_constants": {"about": "log₁₀ of rates in s⁻¹ over one saddle at one site, by harmonic transition-state theory. Each takes its method's energies, and r²SCAN+rVV10's quantum vibrations of the atoms that the zero-point terms cover, with those under 50 cm⁻¹ raised to that. The spread is that of the methods with dispersion. It isn't the whole error, since tunnelling, other paths, anharmonic motion and the other atoms' entropy are left out. None is given where a barrier is too low for the theory, or from a molecule that the method binds by under 3kT. They haven't been checked against measurements, and aren't rates of growth or etching.", "tables": [{"of": "From the gas over the saddle. It's for a free site and an ideal gas at 1 Torr, and holds while adsorbed molecules mostly desorb again. None is given where they would mostly fill the site.", "rates": [{"celsius": 25, "log10_per_second": {"r²SCAN+rVV10": -19.6, "CCSD(T) on a cluster": -25.3, "HSE06-D3(BJ)": -21.1, "rev-vdW-DF2": -18.6, "RPBE": -27.3, "ωB97M-V on a cluster": -23.9}, "spread_in_decades": 6.7}, {"celsius": 250, "log10_per_second": {"r²SCAN+rVV10": -10.1, "CCSD(T) on a cluster": -13.4, "HSE06-D3(BJ)": -11.0, "rev-vdW-DF2": -9.6, "RPBE": -14.5, "ωB97M-V on a cluster": -12.6}, "spread_in_decades": 3.8}, {"celsius": 600, "log10_per_second": {"r²SCAN+rVV10": -4.9, "CCSD(T) on a cluster": -6.9, "HSE06-D3(BJ)": -5.4, "rev-vdW-DF2": -4.6, "RPBE": -7.5, "ωB97M-V on a cluster": -6.4}, "spread_in_decades": 2.3}]}, {"of": "From the path's start over the saddle. The molecule can desorb instead, so this doesn't rank gases by how readily they react.", "rates": [{"celsius": 25, "log10_per_second": {"r²SCAN+rVV10": -13.7, "CCSD(T) on a cluster": -19.4, "HSE06-D3(BJ)": -15.8, "rev-vdW-DF2": -12.8, "RPBE": null, "ωB97M-V on a cluster": -18.1}, "spread_in_decades": 6.6}, {"celsius": 250, "log10_per_second": {"r²SCAN+rVV10": -3.0, "CCSD(T) on a cluster": -6.3, "HSE06-D3(BJ)": -4.2, "rev-vdW-DF2": -2.5, "RPBE": null, "ωB97M-V on a cluster": -5.6}, "spread_in_decades": 3.8}]}, {"of": "Backwards from the path's end over the saddle. The molecule can desorb instead, so this doesn't rank gases by how readily they react.", "rates": [{"celsius": 25, "log10_per_second": {"r²SCAN+rVV10": -23.5, "CCSD(T) on a cluster": -28.5, "HSE06-D3(BJ)": -22.5, "rev-vdW-DF2": -20.7, "RPBE": null, "ωB97M-V on a cluster": -28.0}, "spread_in_decades": 7.8}, {"celsius": 250, "log10_per_second": {"r²SCAN+rVV10": -8.0, "CCSD(T) on a cluster": -10.9, "HSE06-D3(BJ)": -7.5, "rev-vdW-DF2": -6.4, "RPBE": null, "ωB97M-V on a cluster": -10.6}, "spread_in_decades": 4.5}, {"celsius": 600, "log10_per_second": {"r²SCAN+rVV10": 0.2, "CCSD(T) on a cluster": -1.5, "HSE06-D3(BJ)": 0.5, "rev-vdW-DF2": 1.2, "RPBE": null, "ωB97M-V on a cluster": -1.3}, "spread_in_decades": 2.7}]}]}, "notes": ["A separate search over sites and conformers found no product of this equation alone that lies more than 0.05 eV below this path's."], "states": {"about": "All of these are r²SCAN+rVV10's, unless a key names another method. An atom's number is its place in the cell, and a bonded neighbour is any atom within about 1.3 times the sum of the covalent radii, which at a saddle can be a mere contact. Energies count from the surface before the step, with any arriving gas far away. An imaginary wavenumber is from DFT's curvature along a direction that the optimiser's model gave, so its size is roughly a lower limit. Stiff vibrations are the harmonic ones above 1300 cm⁻¹, of the atoms around the reacting bonds alone. A slab's gap and edges are those of the whole thin slab at its k-points, surface states and underside included, so they aren't the material's own. Those points omit Γ, so they can overstate even the slab's gap, and serve only to compare states. Where a molecule has no bound empty level, its LUMO is a state of its box. The dipole is the whole cell's, and is positive where its positive end is on top. Bader's charges are left out where their basins were doubtful, and on a slab with covalent bonds between like atoms, where their signs can mislead. Hirshfeld's are on another scale, and are usually several times smaller. ", "in_order": [{"state": "the surface before the step", "is": "a minimum", "lengths_Å": {"Si72–Si46": 2.34}, "stiff_vibrations_per_cm": [2220], "bonded_neighbours_Å": {"Si46": "Si72 2.34, Si37 2.35, Si45 2.35, Si43 2.35", "Si72": "H73 1.48, Cl75 2.05, Cl74 2.05, Si46 2.34"}, "hirshfeld_charges_e": {"Si46": -0.01, "Si72": 0.26}, "gap_eV": {"r²SCAN+rVV10": 1.43, "HSE06-D3(BJ)": 1.85}, "band_edges_from_the_vacuum_eV": {"r²SCAN+rVV10": {"highest_filled": -5.31, "lowest_empty": -3.88}, "HSE06-D3(BJ)": {"highest_filled": -5.57, "lowest_empty": -3.72}}, "dipole_e_Å": -0.16}, {"state": "the arriving gas", "is": "a molecule of HCl", "lengths_Å": {"Cl76–H77": 1.28}, "stiff_vibrations_per_cm": [2979], "bonded_neighbours_Å": {"Cl76": "H77 1.28", "H77": "Cl76 1.28"}, "hirshfeld_charges_e": {"Cl76": -0.11, "H77": 0.11}, "homo_lumo_gap_eV": {"r²SCAN+rVV10": 7.79, "HSE06-D3(BJ)": 8.3}}, {"state": "the path's start", "is": "a minimum", "energy_eV": -0.21, "lengths_Å": {"Si72–Cl76": 4.62, "Si46–H77": 4.76, "Cl76–H77": 1.29, "Si72–Si46": 2.34}, "stiff_vibrations_per_cm": [2223, 2854], "bonded_neighbours_Å": {"Si46": "Si72 2.34, Si37 2.35, Si45 2.35, Si43 2.35", "Si72": "H73 1.48, Cl75 2.05, Cl74 2.07, Si46 2.34", "Cl76": "H77 1.29", "H77": "Cl76 1.29"}, "hirshfeld_charges_e": {"Si46": -0.01, "Si72": 0.26, "Cl76": -0.09, "H77": 0.07}, "gap_eV": {"r²SCAN+rVV10": 1.43, "HSE06-D3(BJ)": 1.85}, "dipole_e_Å": -0.22}, {"state": "the saddle", "is": "a saddle", "energy_eV": 1.33, "lengths_Å": {"Si72–Cl76": 2.66, "Si46–H77": 1.78, "Cl76–H77": 1.75, "Si72–Si46": 2.6}, "angles_deg": {"H77–Cl76–Si72": 39, "Si46–Si72–Cl76": 83, "Cl76–H77–Si46": 162, "Si72–Si46–H77": 41}, "imaginary_wavenumber_per_cm": 702, "stiff_vibrations_per_cm": [1319, 2167], "bonded_neighbours_Å": {"Si46": "H77 1.78, Si45 2.35, Si43 2.35, Si37 2.35, Si72 2.60", "Si72": "H73 1.48, H77 1.70, Cl75 2.03, Cl74 2.03, Cl76 2.66, Si46 2.60", "Cl76": "Si72 2.66", "H77": "Si72 1.70, Si46 1.78"}, "hirshfeld_charges_e": {"Si46": 0.06, "Si72": 0.29, "Cl76": -0.2, "H77": -0.02}, "gap_eV": {"r²SCAN+rVV10": 1.43, "HSE06-D3(BJ)": 1.85}, "dipole_e_Å": -0.44}, {"state": "the path's end", "is": "a minimum", "energy_eV": -0.86, "lengths_Å": {"Si72–Cl76": 2.03, "Si46–H77": 1.5, "Cl76–H77": 3.3, "Si72–Si46": 4.29}, "stiff_vibrations_per_cm": [2150, 2323], "bonded_neighbours_Å": {"Si46": "H77 1.50, Si43 2.34, Si37 2.34, Si45 2.35", "Si72": "H73 1.46, Cl74 2.03, Cl75 2.03, Cl76 2.03", "Cl76": "Si72 2.03", "H77": "Si46 1.50"}, "hirshfeld_charges_e": {"Si46": 0.06, "Si72": 0.34, "Cl76": -0.07, "H77": -0.07}, "gap_eV": {"r²SCAN+rVV10": 1.43, "HSE06-D3(BJ)": 1.85}, "dipole_e_Å": -0.13}, {"state": "the surface after the step", "is": "a minimum", "lengths_Å": {"Si46–H77": 1.5}, "stiff_vibrations_per_cm": [2146], "bonded_neighbours_Å": {"Si46": "H77 1.50, Si37 2.35, Si43 2.35, Si45 2.35", "H77": "Si46 1.50"}, "hirshfeld_charges_e": {"Si46": 0.06, "H77": -0.07}, "gap_eV": {"r²SCAN+rVV10": 1.43, "HSE06-D3(BJ)": 1.85}, "band_edges_from_the_vacuum_eV": {"r²SCAN+rVV10": {"highest_filled": -5.05, "lowest_empty": -3.62}, "HSE06-D3(BJ)": {"highest_filled": -5.27, "lowest_empty": -3.42}}, "dipole_e_Å": 0.0}, {"state": "the leaving gas", "is": "a molecule of SiHCl₃", "lengths_Å": {"Si72–Cl76": 2.03}, "stiff_vibrations_per_cm": [2299], "bonded_neighbours_Å": {"Si72": "H73 1.47, Cl76 2.03, Cl75 2.03, Cl74 2.03", "Cl76": "Si72 2.03"}, "hirshfeld_charges_e": {"Si72": 0.35, "Cl76": -0.1}, "homo_lumo_gap_eV": {"r²SCAN+rVV10": 7.48, "HSE06-D3(BJ)": 8.23}}]}, "structures": {"about": "Positions in Å of the reacting groups and the atoms that hold them, with the vacuum along +z. The minima and saddles are r²SCAN+rVV10's. The slab is periodic in its plane, so two bonded atoms may be printed a cell apart.", "the path's start": "Si37 5.79 5.56 13.79; Si43 1.92 5.56 13.77; Si45 3.85 2.21 13.77; Si46 3.85 4.44 14.52; Si72 3.70 4.36 16.85; H73 2.52 3.62 17.33; Cl74 5.35 3.43 17.68; Cl75 3.62 6.24 17.68; Cl76 7.56 6.45 18.30; H77 6.70 5.51 18.19", "the saddle": "Si37 5.80 5.56 13.80; Si43 1.89 5.57 13.79; Si45 3.84 2.18 13.79; Si46 3.84 4.43 14.46; Si72 3.11 4.01 16.92; H73 2.00 3.37 16.17; Cl74 3.87 2.44 17.95; Cl75 2.13 5.45 17.96; Cl76 5.37 5.32 17.47; H77 4.41 4.76 16.12", "the path's end": "Si37 5.77 5.55 13.76; Si43 1.92 5.55 13.76; Si45 3.85 2.22 13.79; Si46 3.85 4.45 14.52; Si72 4.07 2.45 18.31; H73 3.75 2.15 16.91; Cl74 4.20 0.71 19.34; Cl75 2.61 3.62 19.09; Cl76 5.85 3.43 18.39; H77 3.83 4.50 16.01"}, "run_times": ["relaxations with the learned potential PET-MAD and D3(BJ) (75 atoms): 35 s on 8 vCPUs (AMD EPYC).", "search for the step's paths with the learned potential PET-MAD and D3(BJ) (77 atoms): 1,380 s on 16 vCPUs (AMD EPYC).", "starts for a second search with the learned potential PET-MAD and D3(BJ) (77 atoms): 365 s on 8 vCPUs (AMD EPYC).", "searches for saddles and their ends with a learned potential, and not DFT (77 atoms): 72 s on one shared H100.", "search for the lowest product with the learned potential PET-MAD and D3(BJ) (77 atoms): 120 s on 16 vCPUs (AMD EPYC).", "first guesses at the step's saddles with the learned potential PET-MAD and D3(BJ) (77 atoms): 253 s on 16 vCPUs (AMD EPYC).", "relaxations with a learned potential, and not DFT (72 atoms): 16 s on one shared H100.", "checks of the proposed structures with the learned potential PET-MAD and D3(BJ) (77 atoms): 27 s on 8 vCPUs (AMD EPYC).", "single points of a molecule or a capped cluster in HSE06-D3(BJ), ωB97M-V, r²SCAN+rVV10, in a triple-zeta basis, in PySCF, 7 runs (2 to 19 atoms): 6 to 202 s each on 8 vCPUs (AMD EPYC, Intel Xeon).", "CCSD(T) of a molecule or a capped cluster in a triple-zeta basis, with MP2 in a quadruple-zeta one, in PySCF, 4 runs (17 to 19 atoms): 355 to 980 s each on 16 vCPUs (AMD EPYC).", "CCSD(T) of a molecule or a capped cluster in a triple-zeta basis, with MP2 in a quadruple-zeta one, in PySCF, 3 runs (2 to 14 atoms): 8 to 62 s each on 8 vCPUs (AMD EPYC, Intel Xeon)."]}